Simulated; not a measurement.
{"formula": "Ba4LaPu3O12", "space_group": "Im-3m", "property": "band gap", "method": {"name": "HSE06, without phonons or spin–orbit coupling", "program": "dft", "known_error": "We have no test on such magnets, and in our tests on four magnetic dioxides of actinides HSE06 missed the measured gap by 0.3 eV on average."}, "notes": ["HSE06 with spin–orbit coupling isn't set up here for magnets.", "Spin–orbit coupling, which is left out, splits a partly filled f shell, and may change this gap markedly.", "The remaining notes are on the crystal's structure and ground state.", "A partly filled 5f shell has several states in r²SCAN, and a calculation can end in one that is up to 0.1 eV per atom above the lowest, with another gap and another ranking of the magnetic orders.", "r²SCAN can give a metal moments that are too large, or that the real one lacks, and can choose the wrong order."], "caution": "Some of these results are doubtful; see the notes after them.", "values": {"band_gap_eV": 1.0, "gap_type": null, "least_direct_gap_eV": null, "band_gap_with_spin_orbit_eV": null}, "structure": {"cell": {"a": 8.854}, "sites": [["Ba", "8c", 0.25, 0.25, 0.25], ["La", "2a", 0, 0, 0], ["Pu", "6b", 0, 0.5, 0.5], ["O", "12d", 0.25, 0, 0.5], ["O", "12e", 0.263, 0, 0]], "relaxed_in": "r²SCAN", "starting_structure": "a calculated one from the Alexandria database"}, "ground_state": {"method": "r²SCAN", "program": "dft", "energy_above_hull_meV_per_atom": 62, "band_gap_eV": 0.0, "band_gap_with_spin_orbit_eV": 0.0, "magnetic_order": "antiferromagnetic"}, "notes_on_the_results": {"notes": ["Whether the gap is direct is left open, since the calculated cell, of 40 atoms, is nearly 8 copies of a smaller one, whose bands it folds together.", "HSE06's state is the lower of two that were found with the d or f orbitals filled differently, by 29 meV per atom.", "The structure was relaxed as a metal's, since r²SCAN leaves it no gap.", "The remaining notes are on the crystal's structure and ground state.", "The ground state's moments on plutonium are the spins alone, without the orbital moments that spin–orbit coupling brings. The real moments on plutonium, and their order, may be quite different, or they may vanish.", "The ground state's Fermi level lies less than 0.1 eV above a gap of about 0.6 eV, with 4 electrons between them for every 40 atoms, and less than 0.1 eV below a gap of about 1.1 eV, with 2 holes between them for every 40 atoms. r²SCAN puts the filled 5f levels of plutonium too high and the empty ones too low, which can close a gap. Such salts are usually insulators, so the real crystal may well have a gap."]}, "run_times": {"this_property": ["HSE06 single point with band energies, 2 runs (40 atoms, 3×3×3 k-mesh, bands at 6 k-points, spin-polarised): 16 to 19 min each on 32 vCPUs (Intel Xeon).", "PBEsol+U single point, 2 runs (40 atoms, 4 k-points, spin-polarised): 32 to 47 s each on 4 vCPUs (Intel Xeon).", "PBEsol+U search for the lowest filling of the orbitals (40 atoms, 4 k-points, spin-polarised, light settings): 8.5 min on 4 vCPUs (Intel Xeon).", "Together these used 20 vCPU-hours."]}}